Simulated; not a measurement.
{"series": "A molecule breaks one of a surface atom's bonds (the proton's relay: none; the surface: amorphous SiO₂ with 2.1 OSiMe₃ and 2.1 OH per nm²; the site: 1; the bond: to OSi(CH₃)₃; the atom's end groups: (OSi(CH₃)₃); the atom's bonds to the solid: 3)", "what_changes": "the etchant", "about": "These values are gathered from the members' own records, and the series may have further members that aren't given here. A pair of members is compared in the methods that have both. The methods disagree on it if two put it in opposite orders, each by more than any stated margin, and it's otherwise too close to tell if one is within that margin. Signs are counted likewise. A percentage is null where the mean size is within the margin. Agreement between methods doesn't show that they're right.", "quantities": [{"quantity": "the barrier from the lowest earlier minimum on the surface to the saddle, in eV", "methods_and_checks": ["Plane-wave PAW DFT on slabs in VASP 6.6.1, with no zero-point terms. A learned potential proposed the structures, r²SCAN+rVV10 converged them, and any other method is a single point on those. Where 17 saddles from the same search were set against experiments, mostly for small molecules on silicon and metals, r²SCAN+rVV10's energy from the gas was off by 0.38 eV on average (70% of their mean size), and too low in 16. Against seven measured activation energies of eliminations from silanes, halodisilanes and germanes in the gas, r²SCAN+rVV10 with zero-point terms was off by 0.18 eV on average (8%), and missed our mark on the changes between like reactions (0.28 eV off, or about 100% of their mean size). On those molecules ωB97M-V (7%) and CCSD(T) (5%) met our marks. The highest step of one atom's removal didn't predict the measured activation energies of eight whole etches of Si and SiO₂, and missed our mark. Three of those, all by halogens or their atoms, had a stage for which no path to a stable product was found, and the other five were off by 0.8 eV on average (about 80%). These checks, and any counts of repeated searches, are from calculations in our DFT code, another code. The quickest 26 of 28 steps that were searched afresh in both codes had the same sort of outcome, though in one a search found only a part of the path. Their r²SCAN+rVV10 barriers and other energies differed by a mean 0.018 eV (under 2%), and by at most 0.05 eV but for two reaction energies (0.13 and 0.28 eV), whose searches probably found different products. The other 2 weren't compared. RPBE has no dispersion term, so can put a state that dispersion binds, as it does a large adsorbed molecule, far too high. The methods' agreement is therefore also counted without it. A value “on a cluster” is a hybrid's on the slab, corrected to the named method on a cluster that is cut from it, and so isn't independent of that hybrid's."], "agreement": {"margin": 0.03, "all methods but CCSD(T) on a cluster and RPBE and ωB97M-V on a cluster": {"on_each_pair's_order": {"agree": 1, "disagree": 0}}, "all methods": {"on_each_pair's_order": {"agree": 0, "disagree": 0, "too_close_to_tell": 1}}, "HSE06-D3(BJ) against r²SCAN+rVV10": {"on_each_pair's_order": {"agree": 1, "disagree": 0}, "mean_difference": 0.05, "mean_absolute_difference_as_percent_of_the_mean_size": 4.3}, "rev-vdW-DF2 against r²SCAN+rVV10": {"on_each_pair's_order": {"agree": 1, "disagree": 0}, "mean_difference": -0.065, "mean_absolute_difference_as_percent_of_the_mean_size": 5.6}, "CCSD(T) on a cluster against r²SCAN+rVV10": {"on_each_pair's_order": {"agree": 1, "disagree": 0}, "mean_difference": 0.165, "mean_absolute_difference_as_percent_of_the_mean_size": 14.2}, "RPBE against r²SCAN+rVV10": {"on_each_pair's_order": {"agree": 0, "disagree": 0, "too_close_to_tell": 1}, "mean_difference": 0.02, "mean_absolute_difference_as_percent_of_the_mean_size": 6.9}, "ωB97M-V on a cluster against r²SCAN+rVV10": {"on_each_pair's_order": {"agree": 1, "disagree": 0}, "mean_difference": 0.06, "mean_absolute_difference_as_percent_of_the_mean_size": 5.2}}}, {"quantity": "the largest rise on the whole way from the reactants to the products, any desorption included, in eV", "methods_and_checks": ["Plane-wave PAW DFT on slabs in VASP 6.6.1, with no zero-point terms. A learned potential proposed the structures, r²SCAN+rVV10 converged them, and any other method is a single point on those. Where 17 saddles from the same search were set against experiments, mostly for small molecules on silicon and metals, r²SCAN+rVV10's energy from the gas was off by 0.38 eV on average (70% of their mean size), and too low in 16. Against seven measured activation energies of eliminations from silanes, halodisilanes and germanes in the gas, r²SCAN+rVV10 with zero-point terms was off by 0.18 eV on average (8%), and missed our mark on the changes between like reactions (0.28 eV off, or about 100% of their mean size). On those molecules ωB97M-V (7%) and CCSD(T) (5%) met our marks. The highest step of one atom's removal didn't predict the measured activation energies of eight whole etches of Si and SiO₂, and missed our mark. Three of those, all by halogens or their atoms, had a stage for which no path to a stable product was found, and the other five were off by 0.8 eV on average (about 80%). These checks, and any counts of repeated searches, are from calculations in our DFT code, another code. The quickest 26 of 28 steps that were searched afresh in both codes had the same sort of outcome, though in one a search found only a part of the path. Their r²SCAN+rVV10 barriers and other energies differed by a mean 0.018 eV (under 2%), and by at most 0.05 eV but for two reaction energies (0.13 and 0.28 eV), whose searches probably found different products. The other 2 weren't compared. RPBE has no dispersion term, so can put a state that dispersion binds, as it does a large adsorbed molecule, far too high. The methods' agreement is therefore also counted without it. A value “on a cluster” is a hybrid's on the slab, corrected to the named method on a cluster that is cut from it, and so isn't independent of that hybrid's."], "agreement": {"margin": 0.03, "all methods but CCSD(T) on a cluster and RPBE and ωB97M-V on a cluster": {"on_each_pair's_order": {"agree": 1, "disagree": 0}}, "all methods": {"on_each_pair's_order": {"agree": 1, "disagree": 0}}, "HSE06-D3(BJ) against r²SCAN+rVV10": {"on_each_pair's_order": {"agree": 1, "disagree": 0}, "mean_difference": 0.05, "mean_absolute_difference_as_percent_of_the_mean_size": 4.3}, "rev-vdW-DF2 against r²SCAN+rVV10": {"on_each_pair's_order": {"agree": 1, "disagree": 0}, "mean_difference": -0.065, "mean_absolute_difference_as_percent_of_the_mean_size": 5.6}, "CCSD(T) on a cluster against r²SCAN+rVV10": {"on_each_pair's_order": {"agree": 1, "disagree": 0}, "mean_difference": 0.165, "mean_absolute_difference_as_percent_of_the_mean_size": 14.2}, "RPBE against r²SCAN+rVV10": {"on_each_pair's_order": {"agree": 1, "disagree": 0}, "mean_difference": 0.095, "mean_absolute_difference_as_percent_of_the_mean_size": 8.2}, "ωB97M-V on a cluster against r²SCAN+rVV10": {"on_each_pair's_order": {"agree": 1, "disagree": 0}, "mean_difference": 0.06, "mean_absolute_difference_as_percent_of_the_mean_size": 5.2}}}, {"quantity": "the saddle's energy from the gas, in eV", "methods_and_checks": ["Plane-wave PAW DFT on slabs in VASP 6.6.1, with no zero-point terms. A learned potential proposed the structures, r²SCAN+rVV10 converged them, and any other method is a single point on those. Where 17 saddles from the same search were set against experiments, mostly for small molecules on silicon and metals, r²SCAN+rVV10's energy from the gas was off by 0.38 eV on average (70% of their mean size), and too low in 16. Against seven measured activation energies of eliminations from silanes, halodisilanes and germanes in the gas, r²SCAN+rVV10 with zero-point terms was off by 0.18 eV on average (8%), and missed our mark on the changes between like reactions (0.28 eV off, or about 100% of their mean size). On those molecules ωB97M-V (7%) and CCSD(T) (5%) met our marks. The highest step of one atom's removal didn't predict the measured activation energies of eight whole etches of Si and SiO₂, and missed our mark. Three of those, all by halogens or their atoms, had a stage for which no path to a stable product was found, and the other five were off by 0.8 eV on average (about 80%). These checks, and any counts of repeated searches, are from calculations in our DFT code, another code. The quickest 26 of 28 steps that were searched afresh in both codes had the same sort of outcome, though in one a search found only a part of the path. Their r²SCAN+rVV10 barriers and other energies differed by a mean 0.018 eV (under 2%), and by at most 0.05 eV but for two reaction energies (0.13 and 0.28 eV), whose searches probably found different products. The other 2 weren't compared. RPBE has no dispersion term, so can put a state that dispersion binds, as it does a large adsorbed molecule, far too high. The methods' agreement is therefore also counted without it. A value “on a cluster” is a hybrid's on the slab, corrected to the named method on a cluster that is cut from it, and so isn't independent of that hybrid's."], "agreement": {"margin": 0.03, "all methods but CCSD(T) on a cluster and RPBE and ωB97M-V on a cluster": {"on_each_pair's_order": {"agree": 1, "disagree": 0}}, "all methods": {"on_each_pair's_order": {"agree": 1, "disagree": 0}}, "HSE06-D3(BJ) against r²SCAN+rVV10": {"on_each_pair's_order": {"agree": 1, "disagree": 0}, "mean_difference": 0.155, "mean_absolute_difference_as_percent_of_the_mean_size": 22.0}, "rev-vdW-DF2 against r²SCAN+rVV10": {"on_each_pair's_order": {"agree": 1, "disagree": 0}, "mean_difference": 0.01, "mean_absolute_difference_as_percent_of_the_mean_size": 2.8}, "CCSD(T) on a cluster against r²SCAN+rVV10": {"on_each_pair's_order": {"agree": 1, "disagree": 0}, "mean_difference": 0.29, "mean_absolute_difference_as_percent_of_the_mean_size": 41.1}, "RPBE against r²SCAN+rVV10": {"on_each_pair's_order": {"agree": 1, "disagree": 0}, "mean_difference": 0.48, "mean_absolute_difference_as_percent_of_the_mean_size": 68.1}, "ωB97M-V on a cluster against r²SCAN+rVV10": {"on_each_pair's_order": {"agree": 1, "disagree": 0}, "mean_difference": 0.16, "mean_absolute_difference_as_percent_of_the_mean_size": 22.7}}}, {"quantity": "the adsorption energy, in eV", "methods_and_checks": ["Plane-wave PAW DFT on slabs in VASP 6.6.1, with no zero-point terms. A learned potential proposed the structures, r²SCAN+rVV10 converged them, and any other method is a single point on those. Where 17 saddles from the same search were set against experiments, mostly for small molecules on silicon and metals, r²SCAN+rVV10's energy from the gas was off by 0.38 eV on average (70% of their mean size), and too low in 16. Against seven measured activation energies of eliminations from silanes, halodisilanes and germanes in the gas, r²SCAN+rVV10 with zero-point terms was off by 0.18 eV on average (8%), and missed our mark on the changes between like reactions (0.28 eV off, or about 100% of their mean size). On those molecules ωB97M-V (7%) and CCSD(T) (5%) met our marks. The highest step of one atom's removal didn't predict the measured activation energies of eight whole etches of Si and SiO₂, and missed our mark. Three of those, all by halogens or their atoms, had a stage for which no path to a stable product was found, and the other five were off by 0.8 eV on average (about 80%). These checks, and any counts of repeated searches, are from calculations in our DFT code, another code. The quickest 26 of 28 steps that were searched afresh in both codes had the same sort of outcome, though in one a search found only a part of the path. Their r²SCAN+rVV10 barriers and other energies differed by a mean 0.018 eV (under 2%), and by at most 0.05 eV but for two reaction energies (0.13 and 0.28 eV), whose searches probably found different products. The other 2 weren't compared. RPBE has no dispersion term, so can put a state that dispersion binds, as it does a large adsorbed molecule, far too high. The methods' agreement is therefore also counted without it. A value “on a cluster” is a hybrid's on the slab, corrected to the named method on a cluster that is cut from it, and so isn't independent of that hybrid's."], "agreement": {"margin": 0.03, "all methods but CCSD(T) on a cluster and RPBE and ωB97M-V on a cluster": {"on_each_pair's_order": {"agree": 1, "disagree": 0, "too_close_to_tell": 2}}, "all methods": {"on_each_pair's_order": {"agree": 1, "disagree": 0, "too_close_to_tell": 2}}, "HSE06-D3(BJ) against r²SCAN+rVV10": {"on_each_pair's_order": {"agree": 1, "disagree": 0, "too_close_to_tell": 2}, "mean_difference": 0.0633, "mean_absolute_difference_as_percent_of_the_mean_size": 16.0}, "rev-vdW-DF2 against r²SCAN+rVV10": {"on_each_pair's_order": {"agree": 2, "disagree": 0, "too_close_to_tell": 1}, "mean_difference": 0.0567, "mean_absolute_difference_as_percent_of_the_mean_size": 13.0}, "CCSD(T) on a cluster against r²SCAN+rVV10": {"on_each_pair's_order": {"agree": 1, "disagree": 0, "too_close_to_tell": 2}, "mean_difference": 0.08, "mean_absolute_difference_as_percent_of_the_mean_size": 18.3}, "RPBE against r²SCAN+rVV10": {"on_each_pair's_order": {"agree": 1, "disagree": 0, "too_close_to_tell": 2}, "mean_difference": 0.387, "mean_absolute_difference_as_percent_of_the_mean_size": 88.5}, "ωB97M-V on a cluster against r²SCAN+rVV10": {"on_each_pair's_order": {"agree": 1, "disagree": 0, "too_close_to_tell": 2}, "mean_difference": 0.0633, "mean_absolute_difference_as_percent_of_the_mean_size": 14.5}}}, {"quantity": "the reaction energy, in eV"}]}